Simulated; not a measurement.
{"formula": "TmAu", "space_group": "Pm-3m", "property": "relaxed structure and ground state", "method": {"name": "r²SCANh", "program": "our DFT code", "in_general": "The crystal is relaxed with density functional theory in our DFT code, a plane-wave PAW code, using r²SCANh, a hybrid of r²SCAN with a tenth of exact exchange, with spin. DFT starts from a learned potential's guess (PET-MAD or PET-OMat) where that lies near the starting structure, and from the starting structure too where the guess goes far. A few collinear magnetic orders are tried wherever a moment survives, and the relaxation keeps the starting symmetry unless such an order lowers it. All this is at 0 K, for perfectly ordered crystals, without zero-point energy, spin–orbit coupling, a Hubbard U or long-range dispersion forces. Here r²SCAN relaxes each crystal first and searches its magnetic orders. r²SCANh then relaxes it again on a coarser k-mesh, and its energy is corrected to the usual mesh by the change that r²SCAN shows between the two. That leaves an error of about 2 meV per atom in an insulator, and up to 20 in a metal. Where both functionals give a crystal no moments and a gap of over 0.15 eV, and r²SCAN shows that the coarser mesh displaces its structure, that is corrected in the same way.", "caveats": ["Holding 4f in the core can leave false steps in formation energy against La and Lu, which keep it in the valence. We haven't measured them in r²SCANh. A frozen 4f shell overstates the lanthanides' contraction. In our r²SCAN tests against measured cells, insulators' volumes were typically 2% too large with Pr or Nd and 1 to 2% too small with Dy to Tm, against 0.5% too large with Y, La or Lu.", "Our PAW files hold the 4f electrons of Tm in the core, as those of a trivalent ion, so its 4f moments and levels are left out unless a method treats that shell by name."]}, "notes": ["Tm is calculated as trivalent, with its 4f electrons held in the core, so their moment and levels are left out. Its PAW file is pslibrary's, regenerated by Quantum ESPRESSO 7.5's atomic code with an added f projector that was set by agreement with VASP.", "Holding 4f in the core can leave false steps in formation energy against La and Lu, which keep it in the valence. We haven't measured them in r²SCANh. A frozen 4f shell overstates the lanthanides' contraction. In our r²SCAN tests against measured cells, insulators' volumes were typically 2% too large with Pr or Nd and 1 to 2% too small with Dy to Tm, against 0.5% too large with Y, La or Lu.", "r²SCANh began from r²SCAN's result, and ran on a coarser k-mesh. Its energy is corrected to the usual mesh by the change that r²SCAN shows between the two, which in a metal leaves it uncertain by 5 to 20 meV per atom."], "values": {"volume_Å3_per_atom": 21.77, "density_g_per_cm3": 13.95, "formation_energy_eV_per_atom": -0.962, "band_gap_eV": 0.0, "magnetic_order_without_4f_moments": "none"}, "structure": {"cell": {"a": 3.518}, "sites": [["Tm", "1a", 0, 0, 0], ["Au", "1b", 0.5, 0.5, 0.5]], "relaxed_in": "r²SCANh", "starting_structure": "a measured one from the Crystallography Open Database", "before_relaxation": {"space_group": "Pm-3m", "cell": {"a": 3.52}, "sites": [["Tm", "1a", 0, 0, 0], ["Au", "1b", 0.5, 0.5, 0.5]]}}, "measured": ["Measured at an unlisted temperature: a = 3.520 Å (McMasters et al., Journal of the Less Common Metals, 1971; COD 1510316). The relaxed volume is 0.2% smaller."], "notes_on_the_results": {"notes": ["Relaxed TmAu: space group Pm-3m, 2 atoms in the primitive cell, 21.77 Å³ per atom, 13.95 g/cm³", "Neighbours: Tm has 8 Au at 3.05 Å and 6 Tm at 3.52 Å. Au has 8 Tm at 3.05 Å and 6 Au at 3.52 Å.", "Formation energy: −0.962 eV per atom, from hcp Tm (space group P6_3/mmc, with weak ferromagnetic 5d moments in r²SCANh) and fcc Au (space group Fm-3m).", "Magnetism: no moments. Tm's 4f moment is left out, since its 4f electrons are held in the core. No lower state with moments came from a search in r²SCAN.", "r²SCAN had relaxed the crystal to 21.82 Å³ per atom.", "Band gap (r²SCANh): none, so it is a metal."]}, "run_times": {"this_calculation": ["Our DFT code, r²SCAN single point, 6 runs (2 atoms): from 5 s (11×11×11 k-mesh) to 8 s (1,372 k-points, spin-polarised, light settings) on 4 vCPUs (Intel Xeon), summing to 38 s.", "Our DFT code, r²SCAN relaxation, 2 runs (2 atoms, 5 steps): 13 s (2,048 k-points) and 17 s (5,324 k-points) on 4 vCPUs (Intel Xeon).", "Our DFT code, r²SCANh relaxation (2 atoms, 11×11×11 k-mesh, 4 steps): 3.6 min on 16 vCPUs (AMD EPYC).", "Together these used 63 vCPU-minutes."]}}